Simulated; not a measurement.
{"material": "VZn₃ on GaN(0001)", "family": "contacts to nitride semiconductors", "design": {"semiconductor": "GaN", "face": "(0001)", "contact": "VZn3"}, "name": "VZn₃ on GaN(0001)", "semiconductor": "GaN", "semiconductor_face": "(0001)", "contact": "VZn3", "contact_structure": "relaxed from COD 1527225", "contact_space_group": "Pm-3m", "spin": "none, so any magnetic order is left out", "terminating_element": null, "segregated_element": null, "method": "Periodic cells of alternating semiconductor and contact, each with two interfaces and its own orientation of the contact, which takes the strain. The learned potential PET-MAD chose each cell's endings and arrangement. Our DFT code then relaxed all but the semiconductor's middle in r²SCAN (PAW, 480 eV). A barrier joins r²SCAN's Fermi level to the bulk's HSE06 band edges through the electrostatic potential in that middle, with spin–orbit coupling in the valence edge. It is the named face's, and the interface energy is the mean of that face's and the opposite one's. The interface energy is against the bulk semiconductor and the strained contact, whose strain energy is the learned potential's, at the chemical potentials given, which are in the middle of any range that is left free, and against the pure element for any added atoms. That with no reservoir has each cell at the potentials that favour it least, of those that the two crystals allow. A relaxation has settled once its forces are under 0.12 eV/Å and the next step promises under 0.03 eV, or once they are under 0.35 eV/Å and two steps have gained under 0.03 eV.", "check_against_measurements": {"summary": "This method failed its comparison with measurements on such contacts. Against published electron barriers of 13 contacts on GaN and AlN, it was 1.16 eV off (root mean square), though studies of n-type and p-type layers differ by more than that among themselves. Within one study, the difference between two contacts was 1.00 eV off, which is worse than the 0.42 eV of predicting none. AlGaN₂, BN, most compounds and interface energies are unchecked. That comparison came before the search was made to favour stoichiometric faces, and a rerun of most of its cases was still worse than predicting none. The calculated gaps of GaN and AlN are 3.15 and 5.61 eV, against a measured 3.43 (Liu et al., MRS Proceedings) and 6.02 (Physical Review B 82, 075208, 2010). So these values are this method's, and aren't known to be a real contact's.", "properties": {}}, "notes": ["on this polar face the barrier is rough, as the potential's slope in the semiconductor's middle is followed in a straight line to the face", "every interface is clean and at 0 K; the search lets the outer 3 to 4 Å of each crystal mix, which for a reactive metal can take up most or all of the contact, as that may be only 11 Å thick", "the search is short and can miss the lowest arrangement, and the barriers have no image lowering or band bending", "the k-mesh is shifted to leave out the zone's centre, so states at a band's very edge aren't sampled; a negative barrier means that the Fermi level lies in the band, and its size is rough", "VASP supplied the band edges' small steps from the k-mesh to the true extrema, and the spin–orbit shift", "in choosing the cells, any more or less N than a stoichiometric face has was priced at whichever end of the semiconductor's range of chemical potentials favours it least", "the search could add or remove outer atoms, so the element that meets the contact needn't be the one that usually ends this face"], "caution": "Some of these results are doubtful; see the notes after them.", "electron_barrier_eV": 0.13, "hole_barrier_eV": 3.03, "hse06_band_gap_eV": 3.15, "interface_energy_J_per_m2": 1.15, "interface_energy_with_no_reservoir_J_per_m2": 1.36, "values_are": "means over the cells", "cells_without_a_result": 0, "barrier_standard_error_eV": 0.19, "barrier_standard_error_is": "from the 0.27 eV by which such a contact's cells usually scatter", "chemical_potentials_against_the_elements_eV": {"Ga": -0.65, "N": -0.65, "V": -0.17, "Zn": -0.06}, "cells": [{"contact_face": "(111)", "contact_strains_percent": [3.3, 3.3], "area_angstrom2": 26.4, "formula": "Ga26N27V7Zn21", "electron_barrier_eV": 0.12, "hole_barrier_eV": 3.03, "interface_energy_J_per_m2": 1.02, "rough_electron_barrier_at_the_opposite_face_eV": 1.84, "k_mesh": [6, 6, 1], "largest_force_eV_per_angstrom": 0.088, "relaxation_settled": true, "thickest_mixed_layer_angstrom": 0.2, "contact_atoms": 28, "contact_atoms_over_3.6_angstrom_from_the_semiconductors": 20, "structure_from_the_learned_potential": {"lattice_angstrom": [[0.0, 5.523, 0.0], [-4.783, -2.761, 0.0], [-1.714, -2.031, 38.38]], "species": ["Zn", "Zn", "Zn", "V", "Zn", "Zn", "Zn", "N", "N", "N", "Ga", "Ga", "Ga", "N", "N", "N", "Ga", "Ga", "Ga", "N", "N", "N", "Ga", "Ga", "Ga", "N", "N", "N", "Ga", "Ga", "Ga", "N", "N", "N", "Ga", "Ga", "Ga", "N", "N", "N", "Ga", "Ga", "Ga", "N", "N", "N", "Ga", "Ga", "Ga", "Ga", "N", "N", "Ga", "Ga", "N", "Ga", "N", "N", "N", "V", "Ga", "V", "Zn", "Zn", "Zn", "Zn", "Zn", "Zn", "V", "V", "Zn", "Zn", "Zn", "V", "Zn", "Zn", "Zn", "V", "Zn", "Zn", "Zn"], "cartesian_positions_angstrom": [[-0.873, 0.467, -14.681], [-3.162, -1.004, -14.672], [-0.742, 3.27, -14.681], [-3.183, 1.83, -14.661], [-3.223, 0.321, -12.59], [-4.476, 2.627, -12.593], [-1.856, 2.561, -12.591], [-3.188, 0.005, -10.681], [-4.773, -2.759, -10.683], [-1.592, 2.757, -10.683], [-1.59, -0.92, -10.079], [-4.778, -0.92, -10.065], [-3.184, 1.842, -10.003], [-1.591, -0.92, -8.116], [-4.78, -0.92, -8.108], [-3.186, 1.842, -8.075], [-3.184, -0.007, -7.459], [-1.585, 2.767, -7.459], [-0.005, 0.004, -7.459], [-3.187, -0.002, -5.509], [-0.001, 0.001, -5.509], [-1.591, 2.763, -5.509], [0.002, 1.842, -4.868], [-1.592, -0.92, -4.867], [-3.187, 1.841, -4.872], [0.0, 1.841, -2.917], [-1.594, -0.92, -2.917], [-3.188, 1.841, -2.917], [-3.188, 0.0, -2.277], [0.0, 0.0, -2.277], [-1.594, 2.761, -2.277], [-3.188, 0.0, -0.32], [0.0, 0.0, -0.32], [-1.594, 2.761, -0.32], [0.0, 1.841, 0.32], [-1.594, -0.92, 0.32], [-3.188, 1.841, 0.32], [0.0, 1.841, 2.277], [-1.594, -0.92, 2.277], [-3.188, 1.841, 2.277], [-3.188, 0.0, 2.917], [0.0, 0.0, 2.917], [-1.594, 2.761, 2.917], [-3.192, -0.002, 4.883], [0.001, -0.002, 4.889], [-1.594, 2.758, 4.888], [0.002, 1.841, 5.498], [-1.598, -0.92, 5.491], [-3.188, 1.837, 5.496], [-3.19, 0.0, 8.085], [-1.606, -0.919, 7.465], [0.003, 1.844, 7.482], [-1.599, 2.76, 8.071], [-0.003, -0.003, 8.066], [-3.191, 1.832, 7.479], [-3.194, 1.873, 10.81], [-1.596, 2.789, 10.036], [-0.022, -0.022, 10.024], [-3.125, -0.037, 10.147], [-1.562, 4.588, 10.633], [-0.025, 1.816, 10.775], [-3.022, -0.15, 12.592], [-3.014, 2.616, 13.157], [-0.696, 3.961, 13.018], [-0.656, 1.243, 13.08], [-3.888, 1.138, 15.125], [-1.569, -0.163, 15.026], [-3.861, -1.5, 15.146], [-1.426, 2.592, 15.262], [-0.193, 2.552, 17.264], [-2.487, -1.553, 17.282], [-2.49, 1.158, 17.27], [-0.111, -0.209, 17.202], [-1.689, -0.198, 19.408], [-4.095, 1.192, 19.392], [-4.095, -1.593, 19.395], [-1.718, 2.562, 19.434], [-3.312, 2.56, 21.542], [-0.914, 1.174, 21.56], [-0.917, 3.948, 21.562], [-3.297, -0.196, 21.55]]}, "structure_relaxed_in_r2scan": {"lattice_angstrom": [[0.0, 5.523, 0.0], [-4.783, -2.761, 0.0], [-1.706, -2.03, 38.38]], "species": ["Zn", "Zn", "Zn", "V", "Zn", "Zn", "Zn", "N", "N", "N", "Ga", "Ga", "Ga", "N", "N", "N", "Ga", "Ga", "Ga", "N", "N", "N", "Ga", "Ga", "Ga", "N", "N", "N", "Ga", "Ga", "Ga", "N", "N", "N", "Ga", "Ga", "Ga", "N", "N", "N", "Ga", "Ga", "Ga", "N", "N", "N", "Ga", "Ga", "Ga", "Ga", "N", "N", "Ga", "Ga", "N", "Ga", "N", "N", "N", "V", "Ga", "V", "Zn", "Zn", "Zn", "Zn", "Zn", "Zn", "V", "V", "Zn", "Zn", "Zn", "V", "Zn", "Zn", "Zn", "V", "Zn", "Zn", "Zn"], "cartesian_positions_angstrom": [[-0.883, 0.488, -14.649], [-3.158, -1.022, -14.646], [-0.725, 3.283, -14.648], [-3.185, 1.837, -14.672], [-3.292, 0.332, -12.591], [-4.436, 2.678, -12.591], [-1.83, 2.499, -12.59], [-3.197, 0.001, -10.673], [-4.774, -2.759, -10.674], [-1.593, 2.748, -10.672], [-1.594, -0.923, -10.099], [-4.782, -0.923, -10.06], [-3.188, 1.838, -10.009], [-1.594, -0.922, -8.11], [-4.782, -0.922, -8.088], [-3.188, 1.839, -8.063], [-3.185, -0.011, -7.466], [-1.588, 2.767, -7.466], [-0.009, -0.0, -7.466], [-3.187, -0.003, -5.501], [-0.002, -0.001, -5.501], [-1.593, 2.762, -5.501], [0.0, 1.84, -4.879], [-1.594, -0.921, -4.876], [-3.188, 1.84, -4.882], [0.0, 1.841, -2.917], [-1.594, -0.92, -2.917], [-3.188, 1.841, -2.917], [-3.188, 0.0, -2.277], [0.0, 0.0, -2.277], [-1.594, 2.761, -2.277], [-3.188, 0.0, -0.32], [0.0, 0.0, -0.32], [-1.594, 2.761, -0.32], [0.0, 1.841, 0.32], [-1.594, -0.92, 0.32], [-3.188, 1.841, 0.32], [0.0, 1.841, 2.277], [-1.594, -0.92, 2.277], [-3.188, 1.841, 2.277], [-3.188, 0.0, 2.917], [0.0, 0.0, 2.917], [-1.594, 2.761, 2.917], [-3.187, -0.0, 4.872], [0.002, -0.0, 4.882], [-1.592, 2.761, 4.88], [0.006, 1.844, 5.507], [-1.597, -0.919, 5.506], [-3.185, 1.836, 5.504], [-3.187, 0.003, 8.121], [-1.6, -0.917, 7.466], [0.013, 1.846, 7.47], [-1.59, 2.756, 8.088], [0.01, -0.001, 8.077], [-3.182, 1.83, 7.465], [-3.187, 1.901, 10.852], [-1.592, 2.775, 10.026], [-0.001, -0.006, 10.007], [-3.123, -0.03, 10.129], [-1.55, 4.591, 10.628], [-0.037, 1.809, 10.82], [-2.94, -0.169, 12.511], [-3.013, 2.628, 13.164], [-0.654, 3.94, 13.006], [-0.65, 1.223, 13.089], [-3.91, 1.156, 15.124], [-1.577, -0.189, 15.021], [-3.897, -1.515, 15.151], [-1.442, 2.589, 15.258], [-0.246, 2.559, 17.247], [-2.506, -1.546, 17.283], [-2.51, 1.147, 17.275], [-0.131, -0.205, 17.211], [-1.683, -0.197, 19.418], [-4.094, 1.18, 19.413], [-4.09, -1.581, 19.414], [-1.736, 2.562, 19.44], [-3.3, 2.561, 21.562], [-0.906, 1.173, 21.574], [-0.916, 3.95, 21.568], [-3.289, -0.193, 21.57]]}}, {"contact_face": "(100)", "contact_strains_percent": [3.3, -0.6], "area_angstrom2": 44.0, "formula": "Ga41N43V12Zn36", "electron_barrier_eV": 0.13, "hole_barrier_eV": 3.02, "interface_energy_J_per_m2": 1.27, "rough_electron_barrier_at_the_opposite_face_eV": 1.75, "k_mesh": [6, 4, 1], "largest_force_eV_per_angstrom": 0.107, "relaxation_settled": true, "thickest_mixed_layer_angstrom": 0.0, "contact_atoms": 48, "contact_atoms_over_3.6_angstrom_from_the_semiconductors": 32, "structure_from_the_learned_potential": {"lattice_angstrom": [[0.0, 5.523, 0.0], [-7.971, -2.761, 0.0], [-3.81, -1.277, 37.179]], "species": ["V", "V", "V", "Zn", "Zn", "Zn", "Zn", "Zn", "Zn", "Zn", "Zn", "Zn", "N", "N", "N", "N", "N", "Ga", "Ga", "Ga", "Ga", "Ga", "N", "N", "N", "N", "N", "Ga", "Ga", "Ga", "Ga", "Ga", "N", "N", "N", "N", "N", "Ga", "Ga", "Ga", "Ga", "Ga", "N", "N", "N", "N", "N", "Ga", "Ga", "Ga", "Ga", "Ga", "N", "N", "N", "N", "N", "Ga", "Ga", "Ga", "Ga", "Ga", "N", "N", "N", "N", "N", "Ga", "Ga", "Ga", "Ga", "Ga", "N", "N", "N", "N", "N", "Ga", "Ga", "Ga", "Ga", "Ga", "N", "Ga", "N", "Ga", "N", "N", "N", "Ga", "Ga", "Ga", "Ga", "N", "N", "N", "V", "V", "Zn", "V", "Zn", "Zn", "Zn", "Zn", "Zn", "Zn", "Zn", "Zn", "V", "V", "V", "Zn", "Zn", "Zn", "Zn", "Zn", "Zn", "Zn", "Zn", "Zn", "V", "V", "V", "Zn", "Zn", "Zn", "Zn", "Zn", "Zn", "Zn", "Zn", "Zn"], "cartesian_positions_angstrom": [[-1.802, 4.248, -14.581], [-4.466, 1.387, -14.573], [-7.126, -1.333, -14.552], [-4.48, -1.3, -14.515], [-1.797, 1.405, -14.508], [-7.12, 1.436, -14.482], [-3.115, 2.827, -12.784], [-0.671, 2.858, -12.649], [-5.576, 2.783, -12.635], [-3.168, 0.05, -12.639], [-0.269, 0.101, -12.621], [-6.016, -0.008, -12.616], [-1.571, 2.752, -10.762], [-4.799, 2.785, -10.73], [-3.183, -0.012, -10.671], [-0.011, 5.508, -10.665], [-6.359, 0.009, -10.662], [-3.189, 1.831, -10.08], [-1.597, 4.581, -10.052], [-4.773, -0.923, -10.036], [-7.954, -0.939, -10.04], [-6.381, 1.834, -10.031], [-3.186, 1.848, -8.124], [-1.594, 4.596, -8.099], [-7.97, -0.919, -8.095], [-4.779, -0.92, -8.089], [-6.373, 1.845, -8.088], [-3.184, 0.005, -7.467], [-1.594, 2.761, -7.46], [-4.777, 2.764, -7.457], [-0.002, -0.001, -7.458], [-6.373, 0.001, -7.455], [-6.376, -0.0, -5.506], [-3.186, 0.003, -5.513], [-4.779, 2.76, -5.507], [0.0, -0.0, -5.508], [-1.595, 2.76, -5.509], [0.001, 1.841, -4.869], [-4.78, -0.919, -4.871], [-6.375, 1.842, -4.869], [-1.594, 4.603, -4.87], [-3.187, 1.841, -4.868], [0.0, 1.841, -2.917], [-4.783, -0.92, -2.917], [-6.377, 1.841, -2.917], [-1.594, 4.602, -2.917], [-3.188, 1.841, -2.917], [-6.377, 0.0, -2.277], [-3.188, 0.0, -2.277], [-4.783, 2.761, -2.277], [0.0, 0.0, -2.277], [-1.594, 2.761, -2.277], [-6.377, 0.0, -0.32], [-3.188, 0.0, -0.32], [-4.783, 2.761, -0.32], [0.0, 0.0, -0.32], [-1.594, 2.761, -0.32], [0.0, 1.841, 0.32], [-4.783, -0.92, 0.32], [-6.377, 1.841, 0.32], [-1.594, 4.602, 0.32], [-3.188, 1.841, 0.32], [0.0, 1.841, 2.277], [-4.783, -0.92, 2.277], [-6.377, 1.841, 2.277], [-1.594, 4.602, 2.277], [-3.188, 1.841, 2.277], [-6.377, 0.0, 2.917], [-3.188, 0.0, 2.917], [-4.783, 2.761, 2.917], [0.0, 0.0, 2.917], [-1.594, 2.761, 2.917], [-6.377, 0.008, 4.901], [-3.198, 0.0, 4.882], [-4.786, 2.77, 4.902], [0.005, 0.004, 4.876], [-1.594, 2.739, 4.874], [0.004, 1.838, 5.507], [-4.786, -0.911, 5.523], [-6.382, 1.85, 5.518], [-1.593, 4.589, 5.437], [-3.193, 1.839, 5.501], [-3.196, 1.839, 7.484], [-8.016, 2.762, 8.104], [-7.965, -0.925, 7.491], [-3.146, -0.006, 8.074], [-6.392, 1.873, 7.507], [-4.786, -0.89, 7.531], [-1.589, 4.56, 7.363], [-4.78, 2.782, 8.112], [-1.592, 2.75, 8.07], [-6.399, 0.027, 8.136], [-1.651, 5.124, 10.175], [-4.666, 2.777, 10.057], [-6.519, 0.211, 10.069], [-1.58, 2.957, 10.024], [-5.59, 1.483, 10.987], [-3.093, 2.999, 11.083], [-5.568, -1.225, 11.178], [-0.122, 2.956, 11.238], [-7.7, 2.95, 11.453], [-3.409, 0.196, 11.723], [-1.652, 1.618, 13.148], [-1.666, 4.266, 13.17], [-6.908, 1.454, 13.339], [-4.332, 1.667, 13.386], [-6.94, -1.173, 13.396], [-4.302, 4.212, 13.443], [-5.642, 2.912, 15.291], [-2.93, 0.172, 15.211], [-0.324, 2.934, 15.208], [-5.596, 0.163, 15.203], [-2.942, 2.912, 15.212], [-0.334, 0.152, 15.073], [-6.965, -1.212, 17.067], [-4.278, 1.53, 17.08], [-1.625, 4.318, 17.058], [-4.279, -1.209, 17.075], [-1.618, 1.531, 17.058], [-6.968, 1.532, 17.071], [-5.621, 2.921, 18.908], [-2.952, 0.159, 18.926], [-0.311, 2.92, 18.929], [-5.621, 0.165, 18.93], [-2.961, 2.923, 18.924], [-0.304, 0.158, 18.934], [-6.944, -1.22, 20.767], [-4.296, 1.551, 20.786], [-1.623, 4.291, 20.792], [-4.274, -1.216, 20.771], [-1.65, 1.532, 20.78], [-6.943, 1.54, 20.791]]}, "structure_relaxed_in_r2scan": {"lattice_angstrom": [[0.0, 5.523, 0.0], [-7.971, -2.761, 0.0], [-3.811, -1.286, 37.227]], "species": ["V", "V", "V", "Zn", "Zn", "Zn", "Zn", "Zn", "Zn", "Zn", "Zn", "Zn", "N", "N", "N", "N", "N", "Ga", "Ga", "Ga", "Ga", "Ga", "N", "N", "N", "N", "N", "Ga", "Ga", "Ga", "Ga", "Ga", "N", "N", "N", "N", "N", "Ga", "Ga", "Ga", "Ga", "Ga", "N", "N", "N", "N", "N", "Ga", "Ga", "Ga", "Ga", "Ga", "N", "N", "N", "N", "N", "Ga", "Ga", "Ga", "Ga", "Ga", "N", "N", "N", "N", "N", "Ga", "Ga", "Ga", "Ga", "Ga", "N", "N", "N", "N", "N", "Ga", "Ga", "Ga", "Ga", "Ga", "N", "Ga", "N", "Ga", "N", "N", "N", "Ga", "Ga", "Ga", "Ga", "N", "N", "N", "V", "V", "Zn", "V", "Zn", "Zn", "Zn", "Zn", "Zn", "Zn", "Zn", "Zn", "V", "V", "V", "Zn", "Zn", "Zn", "Zn", "Zn", "Zn", "Zn", "Zn", "Zn", "V", "V", "V", "Zn", "Zn", "Zn", "Zn", "Zn", "Zn", "Zn", "Zn", "Zn"], "cartesian_positions_angstrom": [[-1.799, 4.243, -14.613], [-4.464, 1.392, -14.596], [-7.121, -1.331, -14.582], [-4.477, -1.296, -14.546], [-1.793, 1.4, -14.546], [-7.116, 1.436, -14.51], [-3.115, 2.828, -12.786], [-0.668, 2.86, -12.639], [-5.591, 2.792, -12.626], [-3.158, 0.047, -12.642], [-0.281, 0.104, -12.622], [-6.012, -0.006, -12.608], [-1.573, 2.742, -10.753], [-4.805, 2.79, -10.719], [-3.187, -0.015, -10.669], [-0.016, 5.502, -10.66], [-6.362, 0.012, -10.652], [-3.196, 1.826, -10.088], [-1.603, 4.575, -10.06], [-4.777, -0.918, -10.033], [-7.957, -0.945, -10.044], [-6.385, 1.836, -10.03], [-3.19, 1.846, -8.119], [-1.597, 4.593, -8.092], [-7.971, -0.921, -8.087], [-4.781, -0.92, -8.076], [-6.376, 1.844, -8.076], [-3.185, 0.004, -7.471], [-1.598, 2.758, -7.466], [-4.778, 2.762, -7.46], [-0.006, -0.003, -7.462], [-6.376, -0.0, -7.458], [-6.378, -0.0, -5.5], [-3.187, 0.003, -5.508], [-4.78, 2.76, -5.502], [-0.002, -0.001, -5.502], [-1.596, 2.76, -5.506], [-0.001, 1.84, -4.875], [-4.781, -0.92, -4.877], [-6.377, 1.841, -4.876], [-1.596, 4.601, -4.877], [-3.188, 1.84, -4.874], [0.0, 1.841, -2.917], [-4.783, -0.92, -2.917], [-6.377, 1.841, -2.917], [-1.594, 4.602, -2.917], [-3.188, 1.841, -2.917], [-6.377, 0.0, -2.277], [-3.188, 0.0, -2.277], [-4.783, 2.761, -2.277], [0.0, 0.0, -2.277], [-1.594, 2.761, -2.277], [-6.377, 0.0, -0.32], [-3.188, 0.0, -0.32], [-4.783, 2.761, -0.32], [0.0, 0.0, -0.32], [-1.594, 2.761, -0.32], [0.0, 1.841, 0.32], [-4.783, -0.92, 0.32], [-6.377, 1.841, 0.32], [-1.594, 4.602, 0.32], [-3.188, 1.841, 0.32], [0.0, 1.841, 2.277], [-4.783, -0.92, 2.277], [-6.377, 1.841, 2.277], [-1.594, 4.602, 2.277], [-3.188, 1.841, 2.277], [-6.377, 0.0, 2.917], [-3.188, 0.0, 2.917], [-4.783, 2.761, 2.917], [0.0, 0.0, 2.917], [-1.594, 2.761, 2.917], [-6.375, 0.014, 4.901], [-3.2, 0.006, 4.875], [-4.788, 2.775, 4.9], [0.007, 0.009, 4.871], [-1.593, 2.741, 4.865], [0.004, 1.842, 5.512], [-4.783, -0.905, 5.534], [-6.386, 1.857, 5.531], [-1.593, 4.593, 5.436], [-3.192, 1.844, 5.505], [-3.195, 1.85, 7.479], [-8.039, 2.771, 8.126], [-7.964, -0.915, 7.491], [-3.132, 0.005, 8.101], [-6.399, 1.886, 7.517], [-4.779, -0.879, 7.531], [-1.592, 4.563, 7.346], [-4.781, 2.79, 8.117], [-1.591, 2.765, 8.068], [-6.394, 0.038, 8.139], [-1.666, 5.143, 10.151], [-4.688, 2.794, 10.069], [-6.497, 0.227, 10.077], [-1.559, 2.999, 10.026], [-5.606, 1.49, 11.008], [-3.083, 2.931, 11.04], [-5.553, -1.223, 11.168], [-0.111, 2.935, 11.264], [-7.739, 2.958, 11.477], [-3.399, 0.206, 11.724], [-1.659, 1.608, 13.162], [-1.667, 4.239, 13.174], [-6.913, 1.446, 13.362], [-4.311, 1.62, 13.426], [-6.916, -1.18, 13.383], [-4.278, 4.2, 13.425], [-5.636, 2.899, 15.252], [-2.93, 0.146, 15.201], [-0.32, 2.915, 15.183], [-5.592, 0.139, 15.214], [-2.939, 2.9, 15.215], [-0.326, 0.142, 15.083], [-6.96, -1.234, 17.065], [-4.281, 1.523, 17.078], [-1.621, 4.304, 17.06], [-4.282, -1.228, 17.074], [-1.618, 1.523, 17.054], [-6.962, 1.524, 17.064], [-5.619, 2.904, 18.924], [-2.95, 0.152, 18.93], [-0.31, 2.914, 18.928], [-5.618, 0.15, 18.931], [-2.957, 2.91, 18.924], [-0.303, 0.147, 18.934], [-6.946, -1.227, 20.767], [-4.288, 1.541, 20.792], [-1.63, 4.278, 20.796], [-4.276, -1.224, 20.772], [-1.642, 1.524, 20.781], [-6.945, 1.531, 20.796]]}}], "notes_on_the_results": {"notes": ["at electron barriers under 0.29 eV the Fermi level is inside r²SCAN's own conduction band, whose electrons may hold the barrier up", "the search could add or remove atoms at the chemical potentials given, as if from a reservoir, and the interface energy includes what that gained; had the two crystals been their only source, with pure elements left over, the same cells would give 1.36 J/m², or less if those elements reacted in turn"]}, "run_times": ["structure search with the learned potential PET-MAD, 2 runs (81 to 132 atoms): 326 to 623 s each on 16 vCPUs (AMD EPYC).", "r²SCAN relaxation in our DFT code, 2 runs (81 to 132 atoms): 317 to 326 s each on 16 vCPUs (Intel Xeon).", "r²SCAN single point in our DFT code (81 atoms): 1,411 s on 16 vCPUs (Intel Xeon).", "r²SCAN single point in our DFT code (132 atoms): 352 s on 16 vCPUs (Intel Xeon)."]}